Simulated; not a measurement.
{"formula": "Gd3NiSi2", "space_group": "Pnma", "property": "orbital make-up of the electronic states", "method": {"name": "r²SCAN, with Löwdin's projections of the states", "program": "our DFT code", "known_error": "In our tests on 61 crystals, our DFT code and VASP agreed within 0.05 eV on a centre and 1 point on a share nine times in ten, but another choice of orbitals often changes a share by 10 to 60% of itself, and typically moves a centre by 0.1 eV, or by 0.3 for an early metal's d and 0.7 for a metal's p."}, "notes": ["Our DFT code projects the states on free atoms' orbitals, made orthogonal by Löwdin's method, and our own script averages over energy, so counts and shares are approximate.", "A shell's centre is the mean energy of the middle 80% of its filled states, over all its element's atoms, and its marks are the means around their 10% and 90% points. Its count includes its share of the bonds, so a formally empty shell has one too.", "r²SCAN puts Gd's filled 4f states about 3 eV too high, and its empty ones too low.", "Energies are from the Fermi level, and states are counted down to −12 eV, or −17 for Gd 5d and Si 3p. A shell may have gaps between its marks, so its centre is a mean and needn't be a level. Weight in a distant band can pull a mark far out, and the centre too.", "Densities of states are of both spins, and are converged to about 5%, except beside narrow peaks and in dips. Those at the Fermi level are averaged over about 0.1 eV, so beside a steep edge they take in its tail.", "The rest of the states lies in shells that aren't named, such as most elements' outer s, or in no orbital, as between the atoms. Most metals' empty p shells aren't projected on, so their neighbours' counts and shares take in part of that weight.", "The d shell of Gd is wide enough to take in part of the neighbours' states, so its weight in the filled states and at the Fermi level can be too high.", "These states are calculated without spin–orbit coupling, which would split Gd 4f.", "The remaining notes are on the crystal's structure and ground state.", "r²SCAN can choose the wrong magnetic order in a metal."], "values": {"filled_shells": {"Gd 5d": {"electrons_per_atom": 2.1, "centre_eV": -1.98, "lower_mark_eV": -6.0, "upper_mark_eV": -0.4}, "Gd 4f": {"electrons_per_atom": 7.0, "centre_eV": -5.07, "lower_mark_eV": -5.2, "upper_mark_eV": -5.0}, "Ni 3d": {"electrons_per_atom": 8.8, "centre_eV": -1.99, "lower_mark_eV": -2.9, "upper_mark_eV": -0.8}, "Si 3p": {"electrons_per_atom": 3.2, "centre_eV": -2.0, "lower_mark_eV": -3.8, "upper_mark_eV": -0.5}}, "states_at_the_fermi_level_per_eV_per_atom": 0.45, "mean_states_per_eV_per_atom_in_ranges_from_the_fermi_level": {"−1.5 to 0 eV": 0.93, "−0.3 to 0 eV": 0.57, "0 to 0.3 eV": 0.37, "0 to 1.5 eV": 0.61}, "shares_at_the_fermi_level_percent": {"Gd 5d": 56, "Si 3p": 18, "Ni 3d": 18, "Gd 4f": 2, "the rest": 6}, "states_at_the_fermi_level_per_eV_per_atom_of_its_element": {"Gd 5d": 0.51, "Gd 4f": 0.016, "Ni 3d": 0.5, "Si 3p": 0.25}}, "structure": {"cell": {"a": 11.446, "b": 4.1, "c": 11.454}, "sites": [["Gd", "4c", 0.0582, 0.25, 0.1243], ["Gd", "4c", 0.2116, 0.25, 0.8028], ["Gd", "4c", 0.3825, 0.25, 0.0587], ["Ni", "4c", 0.1297, 0.25, 0.3668], ["Si", "4c", 0.3007, 0.25, 0.4919], ["Si", "4c", 0.4708, 0.25, 0.8146]], "relaxed_in": "r²SCAN", "starting_structure": "a measured one from the Crystallography Open Database"}, "ground_state": {"method": "r²SCAN", "program": "our DFT code", "energy_above_hull_meV_per_atom": 0, "magnetic_order": "ferromagnetic"}, "notes_on_the_results": {"notes": ["Within 1.5 eV of the Fermi level the density of states, per eV and atom and averaged over about 0.1 eV, is highest (1.14) at −1.10 eV. Within 1.5 eV of the Fermi level it is lowest (0.35) at +0.15 eV."]}, "run_times": {"this_property": ["Our DFT code, r²SCAN single point with density of states (24 atoms, 81 k-points, 576-point k-mesh for the density of states, spin-polarised): 18 min on 16 vCPUs (AMD EPYC)."]}}